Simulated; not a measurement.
{"formula": "Fe2UI8", "space_group": "C2/m", "property": "relaxed structure and formation energy", "method": {"name": "r²SCAN+U+rVV10 (U = 2.5 eV on Fe)", "program": "dft", "known_error": "On oxides and halides with a U in our tests, it missed measured formation enthalpies by 0.03 eV per atom and volumes by 2% on average."}, "notes": ["A learned potential took the relaxation's first steps, and DFT finished it. No distortion of lower symmetry was looked for, except any that an order of spins or orbitals brings, so the crystal may be unstable against one.", "The values with spin–orbit coupling rest on a further run, with no atom moved and the spins started along c. All the others leave it out. With Pa to Cm we haven't tested the coupling's effect on the formation energy against measurement, and it can differ much between functionals and between programs.", "The hull is built from a list of measured and predicted phases of these elements, in the same method. Most of those were relaxed by a learned potential and then loosely by DFT, which in a few left the potential's cell as it was.", "The energies of the metals with a U, and of O₂, F₂ and Cl₂, each have a shift that is fitted to measured formation enthalpies.", "A label such as I1 counts that element's sites, in the structure's order.", "The formation energy is relative to Fe's fitted energy, α-U and solid I₂.", "Our list of phases has no other structure of this formula, so none was compared.", "A partly filled 5f shell has several states in r²SCAN, and a calculation can end in one that is up to 0.1 eV per atom above the lowest, with another gap and another ranking of the magnetic orders.", "The moments on uranium are the spins alone, without the orbital moment, which opposes the spin and is usually as large or larger. The real moments on uranium, and their order, may be quite different, or they may vanish.", "Uranium has no stable isotope, so this crystal is radioactive.", "r²SCAN+U+rVV10 can choose the wrong magnetic order, or give one to a crystal that really has none."], "caution": "Some of these results are doubtful; see the notes after them.", "structure": {"cell": {"a": 14.768, "b": 8.637, "c": 6.941, "beta": 89.97}, "sites": [["Fe", "4i", 0.1761, 0, 0.6258], ["U", "2a", 0, 0, 0], ["I", "4i", 0.1746, 0, 0.2401], ["I", "4i", 0.3391, 0, 0.7405], ["I", "8j", 0.0809, 0.247, 0.7488]], "relaxed_in": "r²SCAN+U+rVV10 (U = 2.5 eV on Fe)", "before_relaxation": {"source": "a calculated one from the Alexandria database", "space_group": "C2/m", "cell": {"a": 13.274, "b": 11.321, "c": 6.935, "beta": 91.76}, "sites": [["Fe", "4i", 0.1856, 0, 0.6628], ["U", "2a", 0, 0, 0], ["I", "4i", 0.185, 0, 0.2774], ["I", "4i", 0.3678, 0, 0.7694], ["I", "8j", 0.0945, 0.1936, 0.7657]]}}, "values": {"formation_energy_eV_per_atom": -0.659, "energy_above_hull_meV_per_atom": 60, "band_gap_eV": 0.86, "gap_is_direct": true, "least_direct_gap_eV": 0.86, "density_g_per_cm3": 5.12, "volume_Å3_per_atom": 40.24, "magnetic_order": "antiferromagnetic", "kind_of_order_is_decided_in_this_method": true, "net_moment_μB_per_formula_unit": 0.0, "formation_energy_with_spin_orbit_eV_per_atom": -0.646, "band_gap_with_spin_orbit_eV": 0.79, "dimensions_of_bonding": 1, "is_polar": false, "nearest_neighbours_Å": {"Fe–I": 2.54, "U–I": 3.0}, "neighbours": {"Fe": "4 I (1 at 2.54, 1 at 2.68 and 2 at 2.69 Å) [FeI₄ tetrahedron, angles 105 to 113°]", "U": "6 I (4 at 3.00 and 2 at 3.07 Å) [UI₆ octahedron]", "I1": "1 Fe at 2.68 Å and 1 U at 3.07 Å", "I2": "1 Fe at 2.54 Å", "I3": "1 Fe at 2.69 Å and 1 U at 3.00 Å"}, "shortest_distances_of_other_pairs_Å": {"Fe–U": 3.67}, "lowest_mixture_of_other_formulas": [{"formula": "FeUI6", "space_group": "C2/m", "share_of_atoms": 0.727, "formation_energy_eV_per_atom": -0.827, "structure_is_from": "Alexandria"}, {"formula": "FeI2", "space_group": "C2/m", "share_of_atoms": 0.273, "formation_energy_eV_per_atom": -0.431, "structure_is_from": "the Materials Project"}], "energy_above_that_mixture_meV_per_atom": 60}, "notes_on_the_results": {"notes": ["The crystal's relaxation moved far from the starting structure.", "Through its 4 I, Fe shares an edge with 1 U, and a corner with 1 U. Through its 6 I, U shares edges with 2 Fe, and corners with 2 Fe.", "The strongest bonds, judged by their lengths, form chains, and the shortest contact between those is I–I at 4.19 Å.", "Occupations of the d shells' natural orbitals, out of 1 for each spin, with U = 2.5 eV on Fe: Fe, majority 1.00 × 4, 0.99 and minority 0.93, 0.15, 0.12, 0.10, 0.04.", "The electrons with a U may settle in several states, and this is the lowest that a search found in this cell.", "Its gap is called direct or indirect in the zone of the magnetic cell, which is twice as large as the crystal's primitive cell and folds its bands. r²SCAN puts the filled 5f levels of uranium too high and the empty ones too low, so the real gap may be much wider than r²SCAN's, as it was by 1.5 to 2 eV in our tests of three dioxides.", "Spin–orbit coupling changes the gap by at most a third, and on average narrows the direct gaps by under a third of the least one, so the bands are taken not to be inverted by it. Its band edges weren't searched for again with spin–orbit coupling, so its gap with that may be too wide."]}, "run_times": {"relaxation_and_ground_state": ["The learned potential PET-OMat, first guess at the structure, which DFT may not use (11 atoms): 9 s on 4 vCPUs (AMD EPYC).", "r²SCAN+U+rVV10 single point, 4 runs (11 atoms): from 2.0 min (48 k-points, light settings) to 16 min (24 k-points, spin-polarised) on 4 vCPUs (Intel Xeon), summing to 35 min.", "r²SCAN+U+rVV10 single point, 25 runs (spin-polarised): from 35 s (11 atoms, 48 k-points, light settings) to 16 min (44 atoms, 16 k-points, light settings) on 16 vCPUs, summing to 95 min.", "r²SCAN+U+rVV10 search for the lowest filling of the orbitals, 2 runs (spin-polarised, light settings): 9.2 min (22 atoms, 4 k-points) and 10 min (11 atoms, 9 k-points) on 4 vCPUs (Intel Xeon).", "r²SCAN+U+rVV10 relaxation, 6 runs (spin-polarised): from 4.0 min (11 atoms, 48 k-points, 9 steps) to 71 min (22 atoms, 72 k-points, 6 steps) on 16 vCPUs, summing to 2.1 h.", "r²SCAN+U+rVV10 single point with band energies, 3 runs (22 atoms, spin-polarised): from 14 min (72 k-points, bands at 14 k-points) to 43 min (72 k-points, bands at 69 k-points) on 16 vCPUs (Intel Xeon), summing to 75 min.", "r²SCAN+U+rVV10+SOC single point with band energies, with its SCF unconverged (22 atoms, 18 k-points, bands at 10 k-points): 35 min on 16 vCPUs (AMD EPYC).", "r²SCAN+U+rVV10+SOC single point with band energies (22 atoms, 18 k-points, bands at 10 k-points): 19 min on 16 vCPUs (AMD EPYC).", "Together these used 97 vCPU-hours."]}}